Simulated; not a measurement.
{"property": "core-level binding energies and their shifts (XPS)", "molecule": "Si2H6", "molecule_name": "disilane", "structure_from": "One conformer of a single free molecule, which r²SCAN+rVV10 in our DFT code relaxed from the learned potential OrbMol's. Some such vapours are largely dimers, and some of these compounds may never have been made.", "series": ["Core levels of the silanes, as free molecules, changing the number of Si"], "definition": "A binding energy is the energy that takes one electron out of that atom's core shell, with the other electrons relaxed and the nuclei held, as in the main line of an X-ray photoelectron spectrum (XPS). It counts from the vacuum level. A shift is this line less the other, so that a positive one is a higher binding energy. Its initial-state part is the change in the depth of the shell's Kohn–Sham level without a hole, and its final-state part is the rest, which is negative where the hole is better screened. Satellites, multiplets and vibrations are left out.", "method": "Plane-wave PAW DFT in VASP 6.6.1, in r²SCAN, HSE06, RPBE and PBEsol, all on that one structure, with a cutoff of 450 eV, real-space projectors, Gaussian smearing of 0.05 eV and a cube 15 Å wide, with the Coulomb kernel cut off. The PAW files are Si_GW and H. Each energy is the difference of two self-consistent total energies, with and without the hole (ΔSCF). The hole is spherical and has no spin, and the rest of the core is frozen. The runs have no spin. The electron leaves the molecule. With a hole the bands' fillings are held, with few or no empty bands, so VASP's warnings of too few bands and of their order are expected. The energy is minimised until a step gains under 3 meV, or for at most 40 steps (twice, if those still gain over 30), in PBEsol from the ground state's orbitals, and then in each other functional from the last one's. That aims at the state which grows out of the ground state, though where the hole pulls an empty level down, electrons can drift into it. Charges are Bader's, from critic2, and count the hole's own. They're only a rough guide to a shift, since a hole makes its atom's basin swell, and the border between two atoms of one element moves easily.", "scale": "The calculation gives only differences, so each functional is made to match one measured line of each element, which no shift depends on: Si 2p3/2 at 107.1 eV in SiH4 gas (our estimate from the 107.3 eV that Ozaki et al., 2016 give for Si 2p, which we take for the doublet's centre).", "known_errors": "Our lab check was on free molecules. r²SCAN missed 90 measured shifts between two gases or two atoms of one by 0.14 eV on average, or 7% of their mean size (HSE06 by 0.16 eV, RPBE by 0.21 eV and PBEsol by 0.17 eV), and by 0.8 at most, and had the right sign in 86 of the 86 of 0.2 eV or more. That met our own marks. On the molecules by which we chose the PAW files, r²SCAN's shifts differed on average from those of all-electron PySCF, whose whole core relaxes, by 0.18 eV for Si (7%; 6 molecules; 0.11 eV in the final-state part alone). A line also depends on its structure: bonds 0.02 Å shorter moved one molecule's Hf 4f by 0.22 eV.", "second_code": "PySCF repeated the shifts on the same structures, also with a spherical hole that has no spin, but always in the line's own shell, and with the whole core relaxed. Its r²SCAN has all electrons, scalar relativity (X2C), and Dyall's triple-zeta basis, with its core functions on the hole's atom. That missed 84 of our check's measured shifts by 0.14 eV on average, or 7%, where VASP's r²SCAN missed them by 0.13. Its CCSD(T) correlates the valence of a Hartree–Fock state, in which our own script holds the hole as a fixed potential. It has no relativity, and def2-TZVP, which is uncontracted on the hole's atom. That missed 59 of our check's measured shifts by 0.07 eV on average, or 3%, where VASP's r²SCAN missed them by 0.10.", "lines": [{"line": "Si 2p3/2", "atom": "Si1", "which_is": "Si bonded to 3 H and Si", "atoms_like_it_with_itself": 2, "bond_lengths_ang": {"H": [1.48, 1.48, 1.48], "Si": [2.34]}, "binding_energy_eV": {"r²SCAN": 106.58, "HSE06": 106.6, "RPBE": 106.57, "PBEsol": 106.62}, "shifts": [{"from": "free SiH4's Si bonded to 4 H", "eV": {"r²SCAN": -0.52, "HSE06": -0.5, "RPBE": -0.53, "PBEsol": -0.48}, "initial-state_part_in_r²SCAN_eV": 0.03, "final-state_part_in_r²SCAN_eV": -0.55}], "that_shift_in_PySCF": {"eV": {"r²SCAN": -0.51, "CCSD(T)": -0.51}}, "in_r²SCAN": {"bader_charge_without_and_with_the_hole_e": [1.85, 0.89]}}], "agreement_of_the_functionals": {"shifts_whose_sign_they_agree_on": 1, "shifts_whose_sign_they_disagree_on": 0, "their_mean_span": "0.05 eV, or 9% of the shifts' mean size"}, "structure": {"about": "In Å. The atoms with lines are numbered.", "atoms": ["Si1 0.00 0.00 0.00", "Si -0.65 1.41 1.74", "H -1.03 2.75 1.21", "H -1.81 0.84 2.47", "H 0.47 1.59 2.70", "H -1.12 -0.18 -0.96", "H 0.38 -1.33 0.53", "H 1.16 0.57 -0.72"]}, "run_times": ["a molecule's ground state and core hole in PySCF, in r²SCAN (8 atoms): 51 s on 16 vCPUs (AMD EPYC).", "a molecule's ground state and core hole in PySCF, in CCSD(T) (8 atoms): 70 s on 16 vCPUs (Intel Xeon)."]}